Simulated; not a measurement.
{"formula": "C3H2AgN3O3", "space_group": "P2_1/c", "property": "spin–orbit splittings at the band edges", "method": {"name": "r²SCAN with spin–orbit coupling", "program": "dft", "known_error": "In our tests on 11 semiconductors with no atom heavier than tellurium, r²SCAN's split-off energies were typically 5% under the measured ones (in Carrier and Wei, arXiv:cond-mat/0403409), while its gaps are usually too narrow, and its spin splittings have had only one test against measurement (Sakano et al., arXiv:1205.3005)."}, "notes": ["The bands, and so the gap, were made self-consistent with spin–orbit coupling, with no atom moved.", "The crystal has an inversion, which with time reversal keeps every level twofold, so no band's spins are split.", "Coordinates of k are in the reciprocal axes of the conventional cell.", "The remaining notes are on the crystal's structure and ground state.", "r²SCAN+rVV10 puts Cu's and Ag's filled d levels too high, so such a compound's gap is typically 0.6 to 1.1 eV too narrow, and can close."], "values": {"r²SCAN_gap_without_the_coupling_eV": 2.54, "r²SCAN_gap_with_the_coupling_eV": 2.53, "valence_top_at": "Γ", "conduction_bottom_at": "zone-boundary point k = (0.5, 0, 0)", "valence_spin_splitting_meV": 0, "valence_spin_splitting_coefficient_α_eV_Å": 0, "conduction_spin_splitting_meV": 0, "conduction_spin_splitting_coefficient_α_eV_Å": 0}, "structure": {"cell": {"a": 3.418, "b": 15.458, "c": 9.511, "beta": 97.01}, "sites": [["Ag", "4e", 0.2441, 0.0751, 0.1745], ["C", "4e", 0.2506, 0.0852, 0.6535], ["C", "4e", 0.4171, 0.1478, 0.7591], ["C", "4e", 0.3995, 0.6175, 0.6115], ["O", "4e", 0.2107, 0.231, 0.134], ["O", "4e", 0.2899, 0.0052, 0.6817], ["O", "4e", 0.4272, 0.7158, 0.1634], ["N", "4e", 0.0578, 0.1118, 0.5323], ["N", "4e", 0.2655, 0.5887, 0.5031], ["N", "4e", 0.4013, 0.2366, 0.7425], ["H", "4e", 0.0283, 0.1759, 0.5126], ["H", "4e", 0.0652, 0.568, 0.0406]], "relaxed_in": "r²SCAN+rVV10", "starting_structure": "a measured one from the Crystallography Open Database"}, "ground_state": {"method": "r²SCAN+rVV10", "program": "dft", "energy_above_hull_meV_per_atom": 456, "magnetic_order": "none"}, "notes_on_the_results": {"notes": ["Without the coupling, neither edge is a threefold level that lies clear of the other bands, so no split-off energy is given."]}, "run_times": {"this_property": ["r²SCAN single point (48 atoms, 20 k-points): 21 s on 4 vCPUs (AMD EPYC).", "r²SCAN single point (48 atoms, 88 k-points): 18 s on 16 vCPUs (AMD EPYC).", "r²SCAN single point with band energies, 2 runs (48 atoms, 20 k-points): 10 s (bands at 10 k-points) and 23 s (bands at 64 k-points) on 16 vCPUs (AMD EPYC).", "r²SCAN+SOC single point with band energies (48 atoms, 20 k-points, with a search for the band edges over many further k-points): 27 s on 16 vCPUs (AMD EPYC).", "Together these used 22 vCPU-minutes."]}}